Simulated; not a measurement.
{"formula": "NaAg2", "space_group": "Fd-3m", "property": "Seebeck coefficient against doping and temperature", "of": {"carriers": "holes"}, "method": {"name": "Boltzmann equation at a constant relaxation time, on HSE06's bands with spin–orbit coupling, as our own script fitted them to its levels and r²SCAN's", "program": "The DFT code and BoltzTraP2 26.3.1", "known_error": "In our tests on five undoped semimetals at 300 K, it had the wrong sign in two, and missed the measured coefficients by 8 to 79 μV/K, while it gave another, Fe₂VAl, a false gap of about 1 eV. In later tests with the DFT code on ScAs and WSi₂, whose bands overlap by over 1 eV, it had the right signs, and missed their small coefficients by up to 7 μV/K. Our only test on a doped crystal whose bands overlap by over 0.1 eV in r²SCAN was Cu₃SbSe₄, which is really a semiconductor, and there it missed measured coefficients by up to 370 μV/K."}, "notes": ["Each mass is that of one parabolic band with as many holes and the same conductivity or Seebeck coefficient. Those are of the holes alone, and count the undoped crystal's own among them.", "While one sign of carrier conducts, the coefficient depends on how the relaxation time changes with energy, and not on its length. The second set of values has scattering in proportion to the density of states, which in doped crystals missed measurements by more, nearly always falling short, and sometimes had the wrong sign. Among undoped semimetals it had the measured sign in CoSi, NbP, NbAs, TaAs and ScAs, but on r²SCAN's bands not in Fe₂VAl.", "Doping only moves the Fermi level in the static crystal's bands, which is crude at 10²¹ per cm³. Phonon drag and polarons are left out, and whether the crystal can be so doped or so heated isn't calculated."], "caution": "Some of these results are doubtful; see the notes after them.", "values": {"seebeck_coefficient_microvolt_per_K": null}, "structure": {"origin_choice": 2, "cell": {"a": 7.916}, "sites": [["Na", "8a", 0.125, 0.125, 0.125], ["Ag", "16d", 0.5, 0.5, 0.5]], "relaxed_in": "r²SCAN", "starting_structure": "a measured one from the Crystallography Open Database"}, "ground_state": {"method": "r²SCAN", "program": "dft", "energy_above_hull_meV_per_atom": 0, "magnetic_order": "none"}, "notes_on_the_results": {"notes": ["The interpolation misses further points by about 17 meV, which is more than our check allows. So the figures are only a guide, and aren't counted as this crystal's values.", "The bands are r²SCAN's, corrected by a fit to HSE06's own levels at 51 k-points. Near the edges the fit misses a point that is left out of it by about 6 meV, on average.", "The bands have an overlap of 2.79 eV, against an overlap of 2.46 eV in r²SCAN with spin–orbit coupling. A narrow gap or an overlap can change much with the method, and these results with it. HSE06 was made self-consistent on a thin k-mesh, which can widen a narrow gap by about 0.05 eV.", "Within 0.3 eV of their top, the valence bands have maxima at Γ (one valley).", "BoltzTraP2 interpolated the bands from 611 k-points that symmetry leaves distinct, and misses further points in and around the overlap by about 17 meV.", "If the real crystal has a gap, even HSE06 may leave it too narrow or closed, since the structure was relaxed without one, which can move the bonds that set it.", "The undoped crystal's own electrons and holes change the coefficient by 10 μV/K or more up to 10²¹ per cm³ at 300 K, up to 10²¹ at 600 K and up to 10²¹ at 900 K, and the second set's often at heavier doping and lower temperature too. Those values, of which some even have their sign reversed, hang on the overlap, and on giving electrons and holes the same relaxation time.", "The undoped values hang on the overlap, and the coefficient above all on the assumption that electrons and holes have the same relaxation time. At 300 K the two sets disagree even in its sign, so the bands alone don't settle it.", "The highest power factor is sought among the dopings of 10¹⁷ to 10²¹ per cm³ that give the coefficient the carriers' own sign, and leave the Fermi level within 0.5 eV of the overlap. At 600 and 900 K it is still rising at one of those limits. At 300 K there is no such doping. At 600 and 900 K its coefficient is under 100 μV/K in size, so the carriers' own conduction of heat would leave a poor thermoelectric.", "The remaining notes are on the crystal's structure and ground state.", "Learned potentials relaxed some other structures of this formula and put them higher, and DFT didn't calculate them, so one may still be lower."]}, "run_times": {"this_property": ["r²SCAN+SOC single point with band energies, 7 runs (6 atoms, 432 k-points): from 9 s (bands at 20 k-points) to 17 s (bands at 127 k-points) on 16 vCPUs (AMD EPYC), summing to 97 s.", "r²SCAN+SOC single point with band energies, 2 runs (6 atoms, 432 k-points): 14 s (bands at 4 k-points) and 14 s (bands at 13 k-points) on 4 vCPUs (Intel Xeon).", "Gaussian-process model of a hybrid's correction to the bands, 3 runs: 2 s each on 4 vCPUs (Intel Xeon), summing to 6 s.", "HSE06+SOC single point with band energies, 2 runs (6 atoms, 3×3×3 k-mesh, light settings): 55 s (bands at 27 k-points) and 56 s (bands at 20 k-points) on 16 vCPUs (AMD EPYC).", "BoltzTraP2, band interpolation and Boltzmann transport (6 atoms, 6 bands, 611 irreducible k-points): 17 s on 4 vCPUs (Intel Xeon).", "BoltzTraP2, band interpolation and search for valleys (6 atoms, 6 bands, 611 irreducible k-points): 16 s on 4 vCPUs (Intel Xeon).", "Together these used 60 vCPU-minutes."]}}